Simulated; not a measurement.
{"formula": "Sc3In", "space_group": "Pm-3m", "property": "surface energy and work function", "of": {"face": "(1 0 0)", "terminations": ["ScIn, with 2 Sc at 2.26 Å beneath it as cut", "2 Sc, with ScIn at 2.26 Å beneath it as cut"]}, "method": {"name": "r²SCAN on a slab", "program": "dft", "known_error": "In our r²SCAN tests on four faces of Fe and Ni, work functions were 0.25 to 1.0 eV too low, and Fe's mean surface energy matched measurement; other magnets' are untested."}, "notes": ["Those differ slightly, which adds to the error of any difference between the runs, and can by itself fail a check.", "The slab was started in the crystal's magnetic order, and no other was tried at the face.", "The surface stress is rough: in our test on one face of a metal, it went from 0.8 to 1.9 N/m with the mesh and the thickness.", "The moments are sizes, for each element's outermost atoms, however deep those lie. Each is within a sphere whose radius is about 0.4 of its atom's shortest bond, so a change in that bond at the face changes the value by that alone.", "The cut breaks 19.5 Sc–In (3.20 Å) and 19.5 Sc–Sc (3.20 Å) bonds per nm², for the two new faces together.", "The slab's two sides differ, so its energy and stress are their means, and any pair of numbers is in the order of the terminations.", "The slab is bare and stoichiometric. A learned potential (PET-OMat) chose its cut and starting positions, from which r²SCAN relaxed it, with its middle held. A reconstruction may have been missed, and no other thickness was tried.", "The remaining notes are on the crystal's structure and ground state.", "A real form can lie above another if it is made at high pressure or temperature. DFT can also misrank two forms, as r²SCAN puts rutile above anatase, and hcp Co above bcc.", "r²SCAN can give a metal moments that are too large, or that the real one lacks, and can choose the wrong order."], "values": {"mean_surface_energy_J_per_m2": 1.25, "work_function_eV": [3.44, 3.63], "mean_tensile_surface_stress_averaged_over_directions_N_per_m": 1.3, "outer_atoms_move_out_from_slab_middle_A": [{"Sc": 0.1, "In": -0.14}, {"Sc": -0.06}], "moment_within_spheres_of_topmost_atoms_μB": [{"Sc": 0.01}, {"Sc": 0.68}], "their_moment_within_spheres_in_the_crystal_μB": [{"Sc": 0.48}, {"Sc": 0.48}]}, "structure": {"cell": {"a": 4.525}, "sites": [["Sc", "3c", 0, 0.5, 0.5], ["In", "1a", 0, 0, 0]], "relaxed_in": "r²SCAN", "starting_structure": "a calculated one from the Materials Project", "slab": {"atoms": 12, "thickness_A": 13.6, "surface_cell": {"a": 4.52, "b": 4.52, "gamma": 90.0}}}, "ground_state": {"method": "r²SCAN", "program": "dft", "energy_above_hull_meV_per_atom": 17, "magnetic_order": "ferromagnetic"}, "notes_on_the_results": {"notes": ["The remaining notes are on the crystal's structure and ground state.", "The crystal lies 17 meV per atom above another structure of this formula, a measured one (COD 2310365) in space group P6_3/mmc."]}, "run_times": {"this_property": ["The learned potential PET-OMat, first guess at the structure, which DFT may not use (4 atoms): 8 s on 4 vCPUs (AMD EPYC).", "The learned potential PET-OMat, screening and relaxations of candidate slabs, 3 runs (at most 96 atoms): from 13 s (1 face) to 78 s (9 faces) on 16 vCPUs (AMD EPYC), summing to 1.8 min.", "r²SCAN relaxation in a fixed cell (12 atoms, 64 k-points, spin-polarised, cell with vacuum, 4 steps): 78 s on 4 vCPUs (Intel Xeon 6975P-C).", "r²SCAN relaxation in a fixed cell (32 atoms, 24 k-points, spin-polarised, cell with vacuum, 4 steps): 1.9 min on 16 vCPUs (AMD EPYC).", "r²SCAN single point, 4 runs (spin-polarised): from 38 s (4 atoms, 2,160 k-points) to 4.7 min (8 atoms, 1,134 k-points) on 4 vCPUs, summing to 7.0 min.", "r²SCAN single point (32 atoms, 54 k-points, spin-polarised, cell with vacuum): 7 s on one H100 GPU.", "r²SCAN single point (16 atoms, 81 k-points, spin-polarised, cell with vacuum): 26 s on 16 vCPUs (Intel Xeon).", "r²SCAN relaxation in a fixed cell (16 atoms, 48 k-points, spin-polarised, cell with vacuum, 4 steps): 5.5 min on 4 vCPUs (Intel Xeon Platinum 8259CL).", "r²SCAN single point, 2 runs (spin-polarised): 84 s (4 atoms, 2,268 k-points) and 4.7 min (16 atoms, 108 k-points, cell with vacuum) on 4 vCPUs (Intel Xeon).", "r²SCAN relaxation in a fixed cell (16 atoms, 36 k-points, spin-polarised, cell with vacuum, 4 steps): 71 s on 16 vCPUs (AMD EPYC).", "Together these used 2.8 vCPU-hours and 7 s of an H100.", "These runs were for 4 cuts of its faces together."]}}